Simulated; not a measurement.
{"formula": "Ni6GaAs", "space_group": "P4/mmm", "property": "optical response and colour of a metal", "method": {"name": "r²SCAN", "program": "dft", "known_error": "In our tests on 21 metals, its reflectance near 633 nm missed the measured one by 4 percentage points in the median, but by 19 to 28 in copper, TiN and AuAl₂, and in an earlier test by 38 in VN."}, "notes": ["The spectrum is that of independent particles, without local fields or spin–orbit coupling. The free electrons' damping isn't calculated, but taken as 0.1 eV. The transitions between bands are smeared by 0.1 eV, and their lifetimes, which would smooth peaks and dips, are left out.", "A reflectance is a flat surface's at normal incidence, and the colour is that of its mirror reflection in daylight. They and ε are means over polarisations. The film is free-standing and has that mean ε, and the sunlight is AM1.5G. The sphere is far smaller than the wavelength, and a value for a range is a mean over photon energy.", "These are the figures of the magnetic order that is given, and can change much with that order. The plasma energy and colour can be far off if the moments are false.", "The lowest plasmon is taken as the first energy at which ε₁ rises through zero with an ε₂ under 2, or under 5 if that zero is sharp. The strongest peak of energy loss can lie far higher. Over 8 eV ε₁ often grazes zero, so the plasmon can be many eV wide, and another zero could have counted. Its energy hasn't been tested against measurement."], "caution": "The crystal's structure or ground state is in some doubt; see the notes after the results.", "values": {"unscreened_plasma_energy_of_free_electrons_eV": 2.14, "least_unscreened_plasma_energy_over_polarisations_eV": 2.08, "polarisation_of_plasmon_and_onset": "none, as they are those of the mean ε", "lowest_plasmon_eV": 18.48, "interband_onset_eV": null, "reflectance_percent": {"450 nm": 60, "550 nm": 67, "633 nm": 71, "650 nm": 71}, "permittivity_at_633_nm": {"ε1": -16, "ε2": 29}, "interband_ε2": {"0.5 eV": 37, "0.75 eV": 49, "1 eV": 67, "1.25 eV": 69, "1.5 eV": 60, "2 eV": 27, "3 eV": 9.4, "5 eV": 8.9}, "plasmonic_quality_−ε1/ε2_at_633_nm": 0.55, "colour_CIELAB": {"L*": 86, "a*": -1, "b*": 7, "C*": 7}, "sunlight_absorbed_by_an_opaque_piece_percent": 33, "daylight_through_a_10_nm_film_percent": 19, "width_of_hyperbolic_range_eV": 0.0, "absorption_of_a_small_sphere_in_water_um2_per_um3": {"400 to 700 nm": 17, "700 to 1350 nm": 2.3}, "mean_interband_ε2_from_800_to_2500_nm": 60}, "structure": {"cell": {"a": 5.009, "c": 3.531}, "sites": [["Ni", "2e", 0, 0.5, 0.5], ["Ni", "4j", 0.2499, 0.2499, 0], ["Ga", "1b", 0, 0, 0.5], ["As", "1d", 0.5, 0.5, 0.5]], "relaxed_in": "r²SCAN", "starting_structure": "a calculated one from the Alexandria database"}, "ground_state": {"method": "r²SCAN", "program": "dft", "energy_above_hull_meV_per_atom": 27, "magnetic_order": "ferromagnetic", "kind_of_order_is_decided_in_this_method": false}, "notes_on_the_results": {"notes": ["The free electrons' plasma energy is 2.14 eV (2.2 across c and 2.1 along c). The mean ε₁ first rises through zero at 0.24 eV, but with an ε₂ of 50 that is too damped to count as a plasmon. The lowest zero that is sharp, or has little loss, is the plasmon at 18.48 eV.", "Up to 8 eV, the mean ε₂ of the transitions between bands has a local peak of 72 at 1.2 eV. It is already over 1 at 0.3 eV, the lowest energy that is looked at, so no onset is given. A clear window, in which it stays under 1 just above the plasmon, is looked for only where the plasmon lies under 5 eV.", "The absorption of a small sphere of it in water has no strong, clear peak between 0.5 and 5 eV, but rises to 49 μm² per μm³ by 5 eV. The sphere's plasmon needs ε₁ near −3.5 and a small ε₂.", "From 4.04 eV to 4.30 eV, ε₁ is negative for one polarisation and positive for another, and that is the widest of several such stretches. But to count as hyperbolic it has to be larger in size than ε₂ in both, and no such range is 0.05 eV wide. Within that stretch it comes nearest at 4.16 eV, where ε is −0.69 + 8.9i across c and 1.3 + 9.4i along c.", "The remaining notes are on the crystal's structure and ground state.", "The magnetic order is undecided, since the lowest states are too close to rank with confidence. DFT often gives a metal weak moments that the real one lacks, so this one's may not be real."]}, "run_times": {"this_property": ["r²SCAN single point with independent-particle optics (8 atoms, 980 k-points, 490-point k-mesh for the optics, 130 bands, k·p interpolation between the k-points, spin-polarised): 2.6 min on 4 vCPUs (AMD EPYC)."]}}